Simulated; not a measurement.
{"formula": "Sr6InRu2O12", "space_group": "C2/m", "property": "Mössbauer parameters", "of": {"nucleus": "99Ru"}, "method": {"name": "r²SCAN", "program": "dft", "known_error": "In our tests its isomer shifts missed 11 measured ones by 0.06 mm/s on average, of a range of 1.9."}, "notes": ["The parameters are for atoms at rest. Velocities are for the γ ray of 89.4 keV. The coupling is eQVzz, for the excited level's tabulated quadrupole moment Q of +231 mb (Stone, IAEA, INDC(NDS)-0833, 2021).", "The hyperfine field rests on the calculated magnetic order, leaves out its orbital and dipolar parts, which can be as large, and isn't given as a value. In our tests on two oxides, with parallel spins, it was 0.9 and 2.9 times the measured one.", "The isomer shift is against Ru metal, from the density at the nucleus by a straight line that is fitted to the measured shifts of 11 sites. Four of those are complex ions, which we calculated in salts of our own choice. We haven't compared this nucleus's calculated couplings with measured ones.", "Spin–orbit coupling is left out, which can move the gradients at and beside In. In our tests it moved some heavy elements' by next to nothing, and Bi's in Bi₂Se₃ by over half.", "The gradients are those of the magnetic state, whose order, uneven filling of the orbitals or slight distortion can give a site a gradient or an asymmetry that the structure's symmetry forbids.", "The gradient at Ru depends on how its open d shell is filled, which spin–orbit coupling, left out here, can change. In our tests on four salts of Fe with nearly degenerate d orbitals, the splittings were mostly 1.6 to 3 times too large.", "The remaining notes are on the crystal's structure and ground state.", "Without a U, r²SCAN can turn an insulating oxide or halide with moments into a metal.", "r²SCAN can give a metal moments that are too large, or that the real one lacks, and can choose the wrong order."], "caution": "The crystal's structure or ground state is in some doubt; see the notes after the results.", "values": {"sites": {"Ru": {"isomer_shift_mm_per_s": -0.1, "quadrupole_coupling_mm_per_s": 0.37, "Vzz_1e21_V_per_m2": 4.74, "asymmetry": 0.54, "Vzz_axis": "towards a neighbouring O", "contact_hyperfine_field_T": null}}}, "structure": {"cell": {"a": 17.016, "b": 5.668, "c": 6.861, "beta": 114.34}, "sites": [["Sr", "4i", 0.1204, 0, 0.7147], ["Sr", "4i", 0.2128, 0, 0.2879], ["Sr", "4i", 0.4494, 0, 0.713], ["In", "2a", 0, 0, 0], ["Ru", "4i", 0.3316, 0, 0.0038], ["O", "4e", 0.25, 0.25, 0], ["O", "4i", 0.0616, 0, 0.337], ["O", "4i", 0.2799, 0, 0.6844], ["O", "4i", 0.3806, 0, 0.3197], ["O", "8j", 0.0866, 0.2628, -0.0073]], "relaxed_in": "r²SCAN", "starting_structure": "a guess, made by putting other elements into another crystal's structure, and relaxing or resizing it with learned potentials"}, "ground_state": {"method": "r²SCAN", "program": "dft", "energy_above_hull_meV_per_atom": 0, "magnetic_order": "ferromagnetic", "kind_of_order_is_decided_in_this_method": false}, "notes_on_the_results": {"notes": ["At Ru the calculation gives a contact hyperfine field of −42.2 T, counted as positive along the crystal's net spin moment.", "By Löwdin's projections, Ru's d orbitals hold 6.10 electrons, and dxy + dx²−y² − (dxz + dyz)/2 − dz² is +0.18, with z along the axis of Vzz. These counts move charge from anions to cations, so they compare only between sites with like neighbours, and to about 0.03 electron. A positive imbalance makes Vzz more positive, but uneven p orbitals, which aren't counted, often outweigh it.", "The remaining notes are on the crystal's structure and ground state.", "The magnetic order is undecided, since the lowest states are too close to rank with confidence.", "The ground state leaves out spin–orbit coupling, which is strong on Ru, and can change or remove the moments, and with them the order and any gap."]}, "run_times": {"this_property": ["r²SCAN single point with electric field gradients, 2 runs (21 atoms, spin-polarised): 1.8 min (315 k-points) and 2.0 min (640 k-points) on 16 vCPUs (AMD EPYC).", "r²SCAN single point (21 atoms, 315 k-points, spin-polarised): 73 s on 16 vCPUs (AMD EPYC).", "Together these used 81 vCPU-minutes."]}}